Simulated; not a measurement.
{"formula": "Fr2Cd2S3", "space_group": "C2/m", "property": "spin–orbit splittings at the band edges", "method": {"name": "r²SCAN with spin–orbit coupling", "program": "dft", "known_error": "In our tests on 11 semiconductors with no atom heavier than tellurium, r²SCAN's split-off energies were typically 5% under the measured ones (in Carrier and Wei, arXiv:cond-mat/0403409), while its gaps are usually too narrow, and its spin splittings have had only one test against measurement (Sakano et al., arXiv:1205.3005)."}, "notes": ["The bands, and so the gap, were made self-consistent with spin–orbit coupling, with no atom moved.", "The crystal has an inversion, which with time reversal keeps every level twofold, so no band's spins are split.", "The remaining notes are on the crystal's structure and ground state.", "Nearly all the compounds of Fr from which the hull is built are copies of like elements' compounds, so a missing competing phase is likelier than usual.", "The gap in r²SCAN+rVV10 is typically 20 to 30% too narrow, by our tests."], "structure": {"cell": {"a": 14.15, "b": 4.277, "c": 8.884, "beta": 124.4}, "sites": [["Fr", "4i", 0.4307, 0, 0.6497], ["Cd", "4i", 0.1965, 0, 0.0753], ["S", "2a", 0, 0, 0], ["S", "4i", 0.1861, 0, 0.7662]], "relaxed_in": "r²SCAN+rVV10", "starting_structure": "a guess, made by putting other elements into another crystal's structure, with its cell estimated from like compounds, by learned potentials and a fit to DFT's volumes"}, "values": {"r²SCAN_gap_without_the_coupling_eV": 1.73, "r²SCAN_gap_with_the_coupling_eV": 1.7, "valence_top_at": "Γ", "conduction_bottom_at": "Γ", "valence_spin_splitting_meV": 0, "valence_spin_splitting_coefficient_α_eV_Å": 0, "conduction_spin_splitting_meV": 0, "conduction_spin_splitting_coefficient_α_eV_Å": 0}, "ground_state": {"method": "r²SCAN+rVV10", "program": "dft", "energy_above_hull_meV_per_atom": 30, "magnetic_order": "none"}, "notes_on_the_results": {"notes": ["Without the coupling, neither edge is a threefold level that lies clear of the other bands, so no split-off energy is given."]}, "run_times": {"this_property": ["r²SCAN single point, 2 runs (7 atoms): 6 s (48 k-points) and 13 s (200 k-points) on 4 vCPUs (AMD EPYC).", "r²SCAN single point with band energies, 2 runs (7 atoms, 48 k-points): 14 s (bands at 87 k-points) and 15 s (bands at 5 k-points) on 4 vCPUs.", "r²SCAN+SOC single point with band energies (7 atoms, 48 k-points, with a search for the band edges over many further k-points): 2.6 min on 16 vCPUs (Intel Xeon).", "Together these used 44 vCPU-minutes."]}}